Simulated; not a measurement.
{"formula": "Ni2Rh5Ir2", "space_group": "P-1", "property": "magnetocrystalline anisotropy and orbital moments", "method": {"name": "r²SCAN with spin–orbit coupling, in the projected form, by second variation, summed by tetrahedra, without the spins' canting", "program": "dft", "known_error": "On 20 ferromagnetic metals in our tests, given their measured structures and orders, it had the measured easy direction for 16 and the anisotropy constant within a factor of two for 10, but another order can reverse its sign. r²SCAN has no unique form for spins that can tilt. On 60 random magnets with small cells, in the DFT code but with smearing, older PAW data and coarser k-meshes, the spin–orbit part in its multicollinear form, which we trust less, differed from the projected form's by a median of 21%, and had the other sign for 6."}, "notes": ["The anisotropy field is 2K/M, the magnetic hardness is √(K/μ₀M²), and the bound on the energy product is for a coercivity as large as that field.", "With so heavy an element, second variation can be a third off a self-consistent result.", "The anisotropy is for 0 K, and includes the dipolar energy. We haven't tested the orbital moments against measurements.", "An element's sites are numbered as they come in the structure.", "The remaining notes are on the crystal's structure and ground state.", "r²SCAN can give a metal moments that are too large, or that the real one lacks, and can choose the wrong order."], "values": {"anisotropy_constant_MJ_per_m3": 2.28, "anisotropy_energy_meV_per_magnetic_atom": 0.85, "easy_axis": "[1 −0.35 0.63]", "hard_axis": "[1 0.72 −0.82]", "direction_is_clear_of_the_k_point_error": true, "anisotropy_field_T": 22, "magnetic_hardness_parameter": 6.48, "bound_on_the_energy_product_kJ_per_m3": 14, "spin_magnetisation_T": 0.26, "orbital_moments_μB": {"spins along [1 −0.35 0.63]": {"Ni": 0.04, "Rh1": 0.012, "Rh2": 0.016, "Rh3": 0.016, "Ir": -0.007}, "spins along [−0.42 1 0.42]": {"Ni": 0.023, "Rh1": 0.012, "Rh2": 0.022, "Rh3": 0.024, "Ir": -0.01}}}, "structure": {"cell": {"a": 4.584, "b": 4.595, "c": 5.944, "alpha": 82.37, "beta": 75.49, "gamma": 80.67}, "sites": [["Ni", "2i", 0.3333, 0.6661, 0.6645], ["Rh", "1a", 0, 0, 0], ["Rh", "2i", 0.2233, 0.4457, 0.1123], ["Rh", "2i", 0.4485, 0.8872, 0.2291], ["Ir", "2i", 0.1089, 0.2255, 0.5531]], "relaxed_in": "r²SCAN", "starting_structure": "a calculated one from the Alexandria database"}, "ground_state": {"method": "r²SCAN", "program": "dft", "energy_above_hull_meV_per_atom": 35, "magnetic_order": "ferromagnetic"}, "notes_on_the_results": {"notes": ["Spin–orbit coupling is added to the collinear state by second variation. In r²SCAN the spin moments within atomic spheres are Ni 0.69, Rh1 0.18, Rh2 0.28, Rh3 0.25, Ir 0.11 μB.", "The easiest direction is [1 −0.35 0.63]. Spins along [−0.42 1 0.42] cost 0.85 meV per magnetic atom more, and along [1 0.72 −0.82], the hardest, 1.23. The barrier between the first two is K = 2.28 MJ/m³, to within about 0.17 from the k-points and how they are summed.", "In meV per magnetic atom, the energy along [−0.42 1 0.42] less that along [1 −0.35 0.63] is made of +0.73 from spin–orbit coupling in second variation with smearing, +0.12 from removing the smearing and +0.00 from the dipolar fields between the atoms (without a sample's shape). Half the change in each element's spin–orbit energy is Ni −0.04, Rh +0.15, Ir +0.49. That splits what two elements cause together equally between them, and would add up to the first part if second order were exact.", "Orbital moments are means over a site's atoms, projected on orthogonalised (Löwdin) atomic orbitals, in second variation, and positive where parallel to the atom's spin.", "The dipolar part is summed over the spin density of the run without spin–orbit coupling. It leaves out each atom's field on itself, taking an atom to be all the points that lie nearest to it.", "In its projected form, r²SCAN sees the spin density only along the direction that is being tested, so a tilt of the spins away from that direction has no exchange field. Symmetry lets the spins cant when they lie along some of these directions. The projected form leaves out the energy of that canting, which can exceed the whole anisotropy, and reverse its sign.", "The finest k-mesh has 9,720 points. The directions' energies are summed on it by tetrahedra, which have no smearing but converge more slowly with the k-mesh. The density, the spin and orbital moments and the elements' shares have a Gaussian smearing of 0.1 eV. The PAW data and the cutoff, of 627 eV, are the defaults of the DFT code."]}, "run_times": {"this_property": ["r²SCAN single point (9 atoms, 360 k-points, spin-polarised): 44 s on 8 vCPUs (Intel Xeon).", "NumPy and SciPy, dipolar sum over the spin density: 4 s on 8 vCPUs (Intel Xeon).", "r²SCAN single point with force-theorem magnetic anisotropy, continued from the converged state, 2 runs (9 atoms, 360 k-points, spin-polarised): 11 min (2,880-point k-mesh for the non-self-consistent bands) and 32 min (9,720-point k-mesh for the non-self-consistent bands) on 8 vCPUs (Intel Xeon).", "Together these used 5.8 vCPU-hours."]}}